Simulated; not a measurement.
{"formula": "Rb2MnFeH6", "space_group": "P-3m1", "property": "relaxed structure and formation energy", "method": {"name": "r²SCAN", "program": "dft", "known_error": "On compounds other than oxides and halides in our tests, it missed measured formation enthalpies by 0.06 eV per atom and volumes by 1.6% on average. Its competing phases and elements may have used any of our builds. Put on one zero, their energies agreed within 0.13 meV per atom in nine of ten, but about one magnetic run in fifty ended in another state."}, "notes": ["A learned potential took the relaxation's first steps, and DFT finished it. No distortion of lower symmetry was looked for, except any that an order of spins or orbitals brings, so the crystal may be unstable against one.", "The hull is built from a list of measured and predicted phases of these elements, in the same method. Most of those were relaxed by a learned potential and then loosely by DFT, which in a few left the potential's cell as it was.", "In our tests the cohesive energies of 22 transition metals missed by 0.4 eV per atom on average, and a compound carries its elements' errors in proportion.", "The formation energy leaves out zero-point energy, which matters with so much hydrogen.", "Our list of phases has no other structure of this formula, so none was compared.", "r²SCAN can choose the wrong magnetic order, or give one to a crystal that really has none."], "caution": "Some of these results are doubtful; see the notes after them.", "values": {"formation_energy_eV_per_atom": -0.213, "energy_above_hull_meV_per_atom": 0, "cohesive_energy_eV_per_atom": 2.55, "band_gap_eV": 1.41, "gap_is_direct": false, "least_direct_gap_eV": 1.55, "density_g_per_cm3": 3.21, "volume_Å3_per_atom": 14.87, "magnetic_order": "ferromagnetic", "kind_of_order_is_decided_in_this_method": false, "net_moment_μB_per_formula_unit": 5.0, "dimensions_of_bonding": 3, "is_polar": false, "nearest_neighbours_Å": {"Fe–H": 1.64, "Mn–H": 1.95, "Rb–H": 2.95}, "neighbours": {"Rb": "12 H (3 at 2.95, 6 at 3.03 and 3 at 3.48 Å) [distorted RbH₁₂ anticuboctahedron]", "Mn": "6 H at 1.95 Å and 2 Fe at 2.39 Å (Fe–Mn–Fe 180°)", "Fe": "6 H at 1.64 Å and 2 Mn at 2.39 Å (Mn–Fe–Mn 180°) [FeH₆ octahedron]", "H": "1 Fe at 1.64 Å, 1 Mn at 1.95 Å and 4 Rb (1 at 2.95, 2 at 3.03 and 1 at 3.48 Å)"}, "shortest_distances_of_other_pairs_Å": {"Rb–Fe": 3.62, "Rb–Mn": 3.7}, "lowest_mixture_of_other_formulas": [{"formula": "Rb2MnH6", "space_group": "Fm-3m", "share_of_atoms": 0.9, "formation_energy_eV_per_atom": -0.212, "structure_is_from": "Alexandria"}, {"formula": "Fe", "share_of_atoms": 0.1}], "energy_above_that_mixture_meV_per_atom": -22}, "structure": {"cell": {"a": 5.996, "c": 4.776}, "sites": [["Rb", "2d", "1/3", "2/3", 0.2756], ["Mn", "1a", 0, 0, 0], ["Fe", "1b", 0, 0, 0.5], ["H", "6i", 0.1277, 0.8723, 0.7006]], "relaxed_in": "r²SCAN", "before_relaxation": {"source": "a guess, made by putting other elements into another crystal's structure, and relaxing or resizing it with learned potentials", "space_group": "P-3m1", "cell": {"a": 6.057, "c": 4.76}, "sites": [["Rb", "2d", "1/3", "2/3", 0.2762], ["Mn", "1a", 0, 0, 0], ["Fe", "1b", 0, 0, 0.5], ["H", "6i", 0.126, 0.874, 0.6969]]}}, "notes_on_the_results": {"notes": ["Another state ties with parallel spins, which are shown by convention.", "Through its 6 H, Mn shares faces with 2 Fe. Through its 6 H, Fe shares faces with 2 Mn. That count leaves out Rb.", "The formation energy is relative to bcc Rb, antiferromagnetic δ-Mn (lower in r²SCAN than its usual form), ferromagnetic bcc Fe and H₂ molecules.", "The relaxed crystal is itself among the listed phases, one built by analogy with a form of Rb₂LiFeH₆.", "The magnetic order is undecided, since the lowest states are too close to rank with confidence.", "The band gap runs from the top of the valence bands at A in the minority spin to the bottom of the conduction bands at L in the other. The least direct gap within one spin lies at A.", "Without a U, the gap in r²SCAN of a compound with moments on an open d shell can be several times too narrow."]}, "run_times": {"relaxation_and_ground_state": ["The learned potential PET-OMat, first guess at the structure, which DFT may not use (10 atoms): 11 s on 4 vCPUs (Intel Xeon).", "r²SCAN single point, 7 runs (spin-polarised): from 5 s (10 atoms, 80 k-points) to 12 s (10 atoms, 384 k-points) on 4 vCPUs, summing to 60 s.", "r²SCAN single point (20 atoms, 192 k-points, spin-polarised): 13 s on 16 vCPUs (AMD EPYC).", "r²SCAN relaxation (10 atoms, 80 k-points, spin-polarised, 6 steps): 9 s on 4 vCPUs (AMD EPYC).", "r²SCAN single point, 2 runs (spin-polarised, light settings): 10 s (10 atoms, 80 k-points) and 2.2 min (20 atoms, 40 k-points) on 4 vCPUs (Intel Xeon).", "r²SCAN single point with band energies, 2 runs (10 atoms, 384 k-points, spin-polarised): 5 s (bands at 29 k-points) and 10 s (bands at 68 k-points) on 16 vCPUs (AMD EPYC).", "r²SCAN single point with band energies (10 atoms, 384 k-points, bands at 11 k-points, spin-polarised): 19 s on 4 vCPUs (Intel Xeon).", "Together these used 23 vCPU-minutes."]}}